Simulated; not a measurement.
{"formula": "Tl2WBr4Cl2", "space_group": "C2/m", "property": "effective masses", "method": {"name": "r²SCAN+U+rVV10 without spin–orbit coupling or phonons, as the bare bands' conductivity masses, averaged over each edge's carriers at 300 K", "program": "The DFT code and BoltzTraP2 26.3.1", "known_error": "We have no test on magnets, whose masses depend strongly on the functional and the U."}, "notes": ["A carrier's mass is the harmonic mean over directions.", "The distance to the next band is the least at one k-point, among the states within 0.1 eV of the edge.", "Spin–orbit coupling on its heavy atoms can change the masses markedly.", "The moments are held in their order, which a real crystal may have lost at 300 K. Another order, even of nearly the same energy, can halve or double a heavy mass.", "Values are capped at 50 mₑ. A heavier mass is only rough, and the interpolation's noise can make it far too light.", "These masses can depend strongly on the U, and with the same U two codes differed by a quarter in one of our tests. Real carriers in such a crystal may hop as small polarons, which are left out.", "The remaining notes are on the crystal's structure and ground state.", "The magnetic orders were compared without spin–orbit coupling, which is strong on W, and can change which is lowest.", "r²SCAN+U+rVV10 can choose the wrong magnetic order, or give one to a crystal that really has none.", "With a U, an order of the d orbitals can distort a crystal far more than it really does."], "caution": "The crystal's structure or ground state is in some doubt; see the notes after the results.", "structure": {"cell": {"a": 10.077, "b": 10.883, "c": 6.912, "beta": 136.54}, "sites": [["Tl", "4h", 0, 0.2631, 0.5], ["W", "2a", 0, 0, 0], ["Br", "4g", 0, 0.2382, 0], ["Br", "4i", 0.2021, 0, 0.9082], ["Cl", "4i", 0.2859, 0, 0.4904]], "relaxed_in": "r²SCAN+U+rVV10 (U = 3 eV on W)", "starting_structure": "a calculated one from the Alexandria database"}, "values": {"electron_mass_mₑ": 1.6, "electron_masses_by_direction_mₑ": {"at 4° from a": 0.98, "at 4° from the normal to the ab plane": 1.3, "along b": "over 50"}, "electron_density_of_states_mass_mₑ": 2.3, "effective_density_of_conduction_states_at_300_K_per_cm3": 8.6e+19, "distance_to_the_next_conduction_band_of_its_spin_eV": 1.03, "hole_mass_mₑ": 1.7, "hole_masses_by_direction_mₑ": {"at 5° from the normal to the bc plane": 0.84, "at 5° from c": 2.3, "along b": 9.8}, "hole_density_of_states_mass_mₑ": 2.6, "effective_density_of_valence_states_at_300_K_per_cm3": 1.1e+20, "distance_to_the_next_valence_band_of_its_spin_eV": 0.0}, "ground_state": {"method": "r²SCAN+U+rVV10", "program": "dft", "energy_above_hull_meV_per_atom": 0, "magnetic_order": "antiferromagnetic"}, "notes_on_the_results": {"notes": ["Electrons: 0.98 mₑ at 4° from a, 1.26 at 4° from the normal to the ab plane and 200 along b, with a harmonic mean of 1.65. Their density-of-states mass, with all bands and valleys, is 2.28 mₑ. At the edge's own wavevector, the next band of its spin lies 1.05 eV higher. Among the states within 0.1 eV of the edge, that vertical distance falls to about 1.03 eV.", "The magnetic cell is twice as large as the crystal's primitive cell. That folds the bands, so the next band can be the same one, brought from another wavevector.", "The remaining notes are on the crystal's structure and ground state.", "The gap in r²SCAN+U+rVV10 may be too narrow, but a U on Mo or W can also open a gap in a crystal that is really a metal."]}, "run_times": {"this_property": ["r²SCAN+U+rVV10 single point with band energies, 6 runs (18 atoms, 72 k-points, spin-polarised): from 23 s (bands at 50 k-points) to 2.0 min (bands at 320 k-points) on 16 vCPUs, summing to 7.4 min.", "BoltzTraP2, band interpolation and Boltzmann transport (18 atoms, 6 bands, 709 irreducible k-points): 19 s on 4 vCPUs (AMD EPYC).", "Together these used 2.0 vCPU-hours."]}}